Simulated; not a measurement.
{"material": "amorphous Hf₆₁Ta₃₁Ba₈ oxide", "nominal_atomic_percent": {"Ba": 2.6, "Hf": 19.84, "O": 67.48, "Ta": 10.08}, "how_its_cells_were_made": "The learned potential PET-MAD-S 1.6 cooled 6 melts of about 100 atoms (starting temperature 4400 to 4500 K) at 97 to 99 K/ps, with its pressure corrected to DFT's, to 45% of their starting temperature, and then to 300 K in a few ps. VASP, in r²SCAN+rVV10 without spin, then relaxed each glass's atoms and volume at 0 K. Springs kept the hot anions from pairing. So fast a quench leaves more disorder than a real glass has, and the composition may really crystallise or unmix.", "cell": "Number 6 of 6. One cell's values scatter about the glass's.", "atoms_in_the_cell": {"Ba": 3, "Hf": 19, "O": 66, "Ta": 10}, "structure": {"method": "A learned potential's quench, last relaxed in r²SCAN+rVV10 by our DFT code.", "cubic_cell_side_angstrom": 10.818, "positions_angstrom": {"Ba": [[1.84, 9.37, 5.78], [8.31, 3.76, 10.48], [0.23, 5.45, 8.26]], "Hf": [[0.03, 0.92, 9.37], [1.66, 2.6, 5.58], [3.56, 1.19, 3.19], [9.34, 2.77, 6.67], [6.91, 2.97, 3.41], [4.54, 4.04, 0.82], [4.7, 9.03, 0.34], [8.16, 10.08, 7.13], [0.54, 1.9, 1.94], [6.54, 9.77, 3.24], [6.87, 6.45, 2.04], [5.43, 0.66, 8.94], [1.51, 9.14, 1.63], [3.94, 6.95, 3.36], [9.07, 5.12, 4.64], [5.39, 1.28, 5.63], [2.94, 0.96, 0.15], [9.87, 8.09, 3.25], [7.15, 7.45, 9.48]], "O": [[10.29, 9.12, 1.3], [7.65, 8.13, 7.48], [10.28, 2.57, 8.42], [10.72, 1.49, 5.63], [7.71, 4.89, 3.08], [4.89, 10.62, 4.07], [3.42, 8.5, 2.38], [3.27, 1.24, 5.37], [9.14, 10.65, 8.79], [6.51, 5.87, 8.26], [5.14, 7.33, 6.66], [5.01, 2.41, 3.74], [4.69, 4.62, 9.71], [6.97, 9.4, 5.31], [4.79, 2.07, 7.46], [8.6, 7.21, 4.72], [0.77, 7.18, 1.44], [4.76, 4.61, 7.12], [8.62, 9.66, 3.46], [7.24, 0.94, 3.95], [6.87, 6.03, 0.19], [1.98, 0.32, 2.06], [1.2, 2.04, 10.74], [3.75, 10.38, 9.52], [10.05, 0.97, 2.99], [2.29, 5.7, 3.05], [6.33, 3.25, 1.45], [4.92, 5.58, 2.14], [4.38, 10.79, 1.26], [8.46, 8.73, 10.49], [2.59, 4.37, 5.46], [2.95, 7.08, 5.04], [0.1, 4.16, 5.59], [3.5, 2.43, 1.52], [8.94, 6.53, 9.52], [7.25, 10.74, 1.54], [10.67, 6.0, 3.66], [9.59, 1.07, 0.22], [2.78, 8.38, 0.04], [8.78, 4.78, 6.67], [10.77, 3.76, 2.02], [5.02, 7.45, 9.68], [7.01, 1.3, 9.96], [2.52, 4.73, 0.6], [6.3, 9.69, 9.84], [7.6, 3.11, 7.99], [8.84, 7.04, 1.8], [9.65, 9.9, 5.78], [2.1, 2.74, 7.67], [0.64, 6.88, 6.18], [4.11, 2.2, 9.82], [8.23, 1.13, 6.26], [6.14, 0.0, 7.2], [6.13, 8.38, 1.6], [1.77, 2.3, 3.55], [6.89, 5.6, 5.42], [2.79, 5.32, 8.32], [8.77, 3.03, 4.48], [1.19, 10.46, 8.14], [5.89, 7.59, 3.9], [1.32, 10.37, 10.62], [2.97, 7.93, 8.06], [10.61, 5.5, 0.08], [6.4, 3.07, 5.56], [0.43, 8.0, 9.54], [0.82, 8.91, 3.56]], "Ta": [[1.05, 5.24, 1.55], [9.15, 0.51, 4.55], [6.74, 4.41, 6.97], [8.06, 10.7, 10.74], [1.97, 9.05, 9.2], [1.45, 5.79, 4.94], [3.68, 3.48, 8.33], [4.39, 6.41, 8.2], [9.96, 7.44, 0.13], [6.82, 7.54, 5.73]]}}, "density": {"method": "The volume that VASP's r²SCAN+rVV10 gave after the learned potential's quench.", "known_error": "It was 4% from the measured density (root mean square) in 45 oxide glasses and dense films.", "g_per_cm3": 8.75}, "thermal_conductivity": {"method": "Calculated by the harmonic theory of Allen and Feldman, in r²SCAN+rVV10 without spin, by our plane-wave PAW DFT code. That relaxed the cell's atoms again at its volume, to 0.003 eV/Å, and found its force constants by perturbation theory, at 500 eV and Γ. They were interpolated to 4×4×4 wavevectors, with the long-ranged forces of the Born charges. A mode's diffusivity sums its couplings to the others by the heat flux, and we gave that sum's delta function a Gaussian's standard deviation of 1.1 meV, which is four spacings of the lower half of the modes. The modes have Bose–Einstein statistics, and the structure is frozen at every temperature. Anharmonicity, the long free paths of sound waves, any electrons' heat and a film's interfaces are left out.", "known_error": "It usually reads low, and it failed its check on films. For about 55 bulk oxide glasses at room temperature, it gave a median 0.8 of the measured value, and 0.65 to 1.1 for eight in ten. About a quarter of those were measured as diffusivities, which we multiplied by our own heat capacities. For 19 oxide and nitride films the median was 0.8 too, but that range was 0.5 to 1.6, and it predicted the changes between one laboratory's films no better than assuming none. In–Zn and In–Ga–Zn oxides read 0.45 to 0.75, and no oxide of Hf or Zr could be checked. Other temperatures are nearly unchecked, and the cold values can be much lower still, as Si₃N₄'s was at 100 K.", "at_300_k_w_per_m_k": 0.766, "along_x_y_and_z_at_300_k_w_per_m_k": [0.802, 0.745, 0.749], "by_temperature_w_per_m_k": {"100 K": 0.373, "150 K": 0.515, "200 K": 0.625, "250 K": 0.707, "300 K": 0.766, "400 K": 0.84, "500 K": 0.881, "600 K": 0.906}}, "dielectric_response": {"method": "Perturbation theory in r²SCAN+rVV10 by our DFT code, on a shifted 2×2×2 mesh, with the ions' part from the harmonic modes at Γ. One soft mode can dominate that part in a cell.", "known_error": "These weren't themselves checked against measurements. In 356 oxide cells both constants were a median 2% above those of a method in VASP, whose static constant erred by about 25% against measured oxides. That one was 1.6 to 1.8 times too high for five of nine films with much La or Zr, and only 0.4 to 0.6 of the four highest measured constants, those of Nb₂O₅, SrTa₂O₆, LaLuO₃ and a bismuth borate.", "electronic_dielectric_constant": 4.36, "static_dielectric_constant": 18.6, "mean_born_charges_e": {"Ba": 2.93, "Hf": 5.03, "O": -2.47, "Ta": 5.85}}, "run_times": ["r²SCAN+rVV10 relaxation, perturbation theory with a field and Allen–Feldman sums in our DFT code (98 atoms): 636 s on 16 vCPUs (AMD EPYC)."]}